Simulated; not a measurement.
{"material": "VRh₃ on ZnO(0001)", "family": "contacts to zinc oxide and gallium oxide", "design": {"semiconductor": "ZnO", "face": "(0001)", "contact": "VRh3"}, "name": "VRh₃ on ZnO(0001)", "semiconductor": "ZnO", "semiconductor_face": "(0001)", "contact": "VRh3", "contact_structure": "relaxed from COD 1523066", "contact_space_group": "Pm-3m", "spin": "none, so any magnetic order is left out", "terminating_element": null, "segregated_element": null, "method": "Periodic cells of alternating semiconductor and contact, each with two interfaces and its own orientation of the contact, which takes the strain. The learned potential PET-MAD chose each cell's endings and arrangement. Our DFT code then relaxed all but the semiconductor's middle in r²SCAN (PAW, 480 eV). A barrier joins r²SCAN's Fermi level to the bulk's HSE06 band edges through the electrostatic potential in that middle, with spin–orbit coupling in the valence edge. It is the named face's, and the interface energy is the mean of that face's and the opposite one's. The interface energy is against the bulk semiconductor and the strained contact, whose strain energy is the learned potential's, at the chemical potentials given, which are in the middle of any range that is left free, and against the pure element for any added atoms. That with no reservoir has each cell at the potentials that favour it least, of those that the two crystals allow. A relaxation has settled once its forces are under 0.12 eV/Å and the next step promises under 0.03 eV, or once they are under 0.35 eV/Å and two steps have gained under 0.03 eV.", "check_against_measurements": {"summary": "This method failed its comparison with measurements on such contacts. Against published electron barriers of 28 contacts on ZnO and β-Ga₂O₃, it was 0.57 eV off (root mean square), and 0.28 eV too low on average. The difference between two contacts was 0.75 eV off, which is worse than the 0.25 eV of predicting none, as it makes barriers vary with the metal far more than measured ones do. Compounds and interface energies are unchecked. That comparison came before the search was made to favour stoichiometric faces, and a rerun of most of its cases was still worse than predicting none. The calculated gaps of ZnO and β-Ga₂O₃ are only 2.50 and 4.19 eV, against a measured 3.35 (as quoted in Allen's thesis, University of Canterbury, 2008) and 4.88 (as quoted by Mock et al., Physical Review B 96, 245205, 2017), so hole barriers are probably too low. So these values are this method's, and aren't known to be a real contact's.", "properties": {}}, "notes": ["on this polar face the barrier is rough, as the potential's slope in the semiconductor's middle is followed in a straight line to the face", "every interface is clean and at 0 K; the search lets the outer 3 to 4 Å of each crystal mix, which for a reactive metal can take up most or all of the contact, as that may be only 11 Å thick", "the search is short and can miss the lowest arrangement, and the barriers have no image lowering or band bending", "the k-mesh is shifted to leave out the zone's centre, so states at a band's very edge aren't sampled; a negative barrier means that the Fermi level lies in the band, and its size is rough", "VASP supplied the band edges' small steps from the k-mesh to the true extrema, and the spin–orbit shift", "in choosing the cells, any more or less O than a stoichiometric face has was priced at whichever end of the semiconductor's range of chemical potentials favours it least", "the search could add or remove outer atoms, so the element that meets the contact needn't be the one that usually ends this face"], "caution": "Some of these results are doubtful; see the notes after them.", "electron_barrier_eV": -1.15, "hole_barrier_eV": 3.65, "hse06_band_gap_eV": 2.5, "interface_energy_J_per_m2": 1.39, "interface_energy_with_no_reservoir_J_per_m2": 1.96, "values_are": "means over the cells", "cells_without_a_result": 0, "barrier_standard_error_eV": 0.19, "barrier_standard_error_is": "from the 0.27 eV by which such a contact's cells usually scatter", "chemical_potentials_against_the_elements_eV": {"Zn": -1.64, "O": -1.64, "V": -0.83, "Rh": -0.28}, "cells": [{"contact_face": "(100)", "contact_strains_percent": [5.1, 1.1], "area_angstrom2": 45.4, "formula": "O45Rh36V16Zn45", "electron_barrier_eV": -1.12, "hole_barrier_eV": 3.62, "interface_energy_J_per_m2": 1.55, "rough_electron_barrier_at_the_opposite_face_eV": 0.87, "depth_of_the_deepest_atom_whose_bonding_differs_from_the_bulks_angstrom": 5.0, "k_mesh": [6, 4, 1], "largest_force_eV_per_angstrom": 0.112, "relaxation_settled": true, "thickest_mixed_layer_angstrom": 2.7, "contact_atoms": 52, "contact_atoms_over_3.6_angstrom_from_the_semiconductors": 28, "structure_from_the_learned_potential": {"lattice_angstrom": [[0.0, 5.61, 0.0], [-8.097, -2.805, 0.0], [-1.953, 0.883, 40.291]], "species": ["Rh", "Rh", "Rh", "Rh", "Rh", "Rh", "V", "Zn", "V", "V", "Rh", "Rh", "O", "O", "O", "O", "O", "Zn", "Zn", "Zn", "Zn", "O", "O", "O", "O", "O", "Zn", "Zn", "Zn", "Zn", "Zn", "O", "O", "O", "O", "O", "Zn", "Zn", "Zn", "Zn", "Zn", "O", "O", "O", "O", "O", "Zn", "Zn", "Zn", "Zn", "Zn", "O", "O", "O", "O", "O", "Zn", "Zn", "Zn", "Zn", "Zn", "O", "O", "O", "O", "O", "Zn", "Zn", "Zn", "Zn", "Zn", "O", "O", "O", "O", "O", "Zn", "Zn", "Zn", "Zn", "Zn", "Zn", "Zn", "Zn", "O", "O", "O", "O", "Zn", "Zn", "O", "Zn", "Zn", "O", "O", "O", "O", "V", "O", "V", "Rh", "V", "V", "Zn", "Zn", "Zn", "Rh", "Rh", "Rh", "Rh", "Rh", "Rh", "V", "V", "V", "Rh", "Rh", "Rh", "Rh", "Rh", "Rh", "Rh", "Rh", "Rh", "V", "V", "V", "Rh", "Rh", "Rh", "Rh", "Rh", "Rh", "Rh", "Rh", "Rh", "V", "V", "V", "Rh", "Rh", "Rh"], "cartesian_positions_angstrom": [[-5.678, 1.511, -14.759], [-5.681, -1.29, -14.627], [-3.0, 1.544, -14.428], [-0.25, 4.266, -14.426], [-3.016, 4.302, -14.376], [-0.255, 1.508, -14.372], [-1.63, 2.86, -12.873], [-1.629, 0.047, -12.769], [-6.971, 2.828, -12.753], [-4.38, 0.258, -12.747], [-4.646, 2.872, -12.658], [-6.697, 0.207, -12.651], [-7.729, -2.635, -11.146], [-3.609, 0.191, -11.143], [-1.617, 2.503, -11.13], [-4.781, 2.866, -10.574], [-6.555, 0.054, -10.572], [-0.05, 1.862, -10.105], [-3.18, 1.88, -10.093], [-4.894, -0.894, -10.036], [-6.434, 1.907, -10.022], [-0.021, 1.847, -8.19], [-3.218, 1.851, -8.183], [-4.859, -0.906, -8.115], [-6.476, 1.898, -8.104], [-1.62, 4.663, -8.125], [-1.617, 2.855, -7.523], [-6.511, 0.001, -7.5], [-4.826, 2.812, -7.496], [-3.172, -0.03, -7.51], [-0.07, 5.581, -7.509], [-6.487, 0.002, -5.54], [-3.245, 0.005, -5.528], [-4.85, 2.808, -5.538], [0.005, 0.005, -5.527], [-1.619, 2.798, -5.541], [-0.007, 1.867, -4.902], [-4.86, -0.928, -4.907], [-6.477, 1.875, -4.908], [-1.62, 4.672, -4.913], [-3.233, 1.867, -4.902], [0.0, 1.87, -2.929], [-4.858, -0.935, -2.929], [-6.478, 1.87, -2.929], [-1.619, 4.675, -2.929], [-3.239, 1.87, -2.929], [-6.478, 0.0, -2.296], [-3.239, 0.0, -2.296], [-4.858, 2.805, -2.296], [0.0, 0.0, -2.296], [-1.619, 2.805, -2.296], [-6.478, 0.0, -0.316], [-3.239, 0.0, -0.316], [-4.858, 2.805, -0.316], [0.0, 0.0, -0.316], [-1.619, 2.805, -0.316], [0.0, 1.87, 0.316], [-4.858, -0.935, 0.316], [-6.478, 1.87, 0.316], [-1.619, 4.675, 0.316], [-3.239, 1.87, 0.316], [0.0, 1.87, 2.296], [-4.858, -0.935, 2.296], [-6.478, 1.87, 2.296], [-1.619, 4.675, 2.296], [-3.239, 1.87, 2.296], [-6.478, 0.0, 2.929], [-3.239, 0.0, 2.929], [-4.858, 2.805, 2.929], [0.0, 0.0, 2.929], [-1.619, 2.805, 2.929], [-6.45, -0.011, 4.944], [-3.265, 0.006, 4.924], [-4.868, 2.837, 4.946], [-0.008, -0.022, 4.92], [-1.621, 2.787, 4.923], [-0.0, 1.85, 5.477], [-4.832, -0.926, 5.658], [-6.489, 1.87, 5.503], [-1.64, 4.664, 5.492], [-3.247, 1.876, 5.51], [-0.058, -0.048, 8.062], [-6.238, -0.156, 7.713], [-4.913, 3.049, 7.824], [-3.315, 1.92, 7.544], [-1.73, 4.67, 7.472], [-6.475, 1.806, 7.554], [-8.025, -0.963, 7.493], [-3.47, -0.04, 7.915], [-1.597, 2.756, 8.033], [-5.678, -1.76, 9.549], [-6.725, 2.597, 10.832], [-8.071, -0.682, 11.254], [-3.297, -0.163, 9.948], [-1.218, 2.942, 9.986], [-0.449, -0.064, 10.048], [-5.856, 0.811, 11.042], [-4.904, -0.8, 10.832], [-3.479, 3.559, 11.374], [-1.824, 4.481, 10.569], [-6.294, 3.906, 12.89], [-6.176, 0.894, 12.927], [-3.665, 3.82, 13.126], [-3.484, 0.916, 13.099], [-0.857, 0.9, 13.205], [-0.853, 3.893, 13.045], [-4.965, 2.373, 14.663], [-2.247, 5.154, 14.902], [-2.244, 2.441, 14.742], [-7.586, -0.352, 14.8], [-4.95, -0.393, 14.81], [-7.587, 2.344, 14.846], [-3.545, 3.705, 16.596], [-0.86, 1.077, 16.621], [-6.317, 0.967, 16.621], [-3.604, 1.07, 16.6], [-0.867, 3.722, 16.625], [-6.264, 3.796, 16.607], [-2.233, 5.208, 18.394], [-7.626, -0.424, 18.49], [-4.928, 2.397, 18.468], [-4.932, -0.414, 18.444], [-2.23, 2.399, 18.486], [-7.627, 2.394, 18.425], [-3.582, 3.882, 20.247], [-0.882, 0.888, 20.272], [-6.268, 1.067, 20.266], [-3.578, 0.948, 20.264], [-0.886, 3.857, 20.284], [-6.277, 3.751, 20.293], [-2.246, 5.203, 22.141], [-7.631, -0.403, 22.082], [-4.92, 2.374, 22.128], [-4.912, -0.404, 22.094], [-2.25, 2.374, 22.073], [-7.632, 2.399, 22.18], [-3.58, 3.784, 23.914], [-0.886, 1.101, 23.881], [-6.274, 0.908, 23.884], [-3.581, 0.989, 24.015], [-0.97, 3.719, 23.931], [-6.199, 3.87, 23.931]]}, "structure_relaxed_in_r2scan": {"lattice_angstrom": [[0.0, 5.61, 0.0], [-8.097, -2.805, 0.0], [-1.95, 0.961, 40.363]], "species": ["Rh", "Rh", "Rh", "Rh", "Rh", "Rh", "V", "Zn", "V", "V", "Rh", "Rh", "O", "O", "O", "O", "O", "Zn", "Zn", "Zn", "Zn", "O", "O", "O", "O", "O", "Zn", "Zn", "Zn", "Zn", "Zn", "O", "O", "O", "O", "O", "Zn", "Zn", "Zn", "Zn", "Zn", "O", "O", "O", "O", "O", "Zn", "Zn", "Zn", "Zn", "Zn", "O", "O", "O", "O", "O", "Zn", "Zn", "Zn", "Zn", "Zn", "O", "O", "O", "O", "O", "Zn", "Zn", "Zn", "Zn", "Zn", "O", "O", "O", "O", "O", "Zn", "Zn", "Zn", "Zn", "Zn", "Zn", "Zn", "Zn", "O", "O", "O", "O", "Zn", "Zn", "O", "Zn", "Zn", "O", "O", "O", "O", "V", "O", "V", "Rh", "V", "V", "Zn", "Zn", "Zn", "Rh", "Rh", "Rh", "Rh", "Rh", "Rh", "V", "V", "V", "Rh", "Rh", "Rh", "Rh", "Rh", "Rh", "Rh", "Rh", "Rh", "V", "V", "V", "Rh", "Rh", "Rh", "Rh", "Rh", "Rh", "Rh", "Rh", "Rh", "V", "V", "V", "Rh", "Rh", "Rh"], "cartesian_positions_angstrom": [[-5.684, 1.513, -14.772], [-5.697, -1.292, -14.67], [-3.008, 1.552, -14.45], [-0.258, 4.262, -14.44], [-3.046, 4.33, -14.417], [-0.237, 1.484, -14.397], [-1.633, 2.822, -12.931], [-1.644, 0.045, -12.823], [-6.979, 2.802, -12.764], [-4.396, 0.32, -12.752], [-4.688, 2.895, -12.67], [-6.65, 0.173, -12.656], [-7.671, -2.655, -11.14], [-3.69, 0.233, -11.129], [-1.614, 2.436, -11.186], [-4.777, 2.892, -10.553], [-6.57, 0.058, -10.543], [-0.054, 1.838, -10.134], [-3.178, 1.9, -10.112], [-4.915, -0.878, -10.018], [-6.407, 1.906, -10.005], [-0.029, 1.841, -8.196], [-3.21, 1.853, -8.182], [-4.858, -0.902, -8.078], [-6.472, 1.899, -8.07], [-1.62, 4.667, -8.093], [-1.613, 2.85, -7.532], [-6.522, -0.002, -7.512], [-4.816, 2.813, -7.503], [-3.177, -0.018, -7.51], [-0.06, 5.586, -7.508], [-6.49, -0.0, -5.535], [-3.244, 0.007, -5.514], [-4.845, 2.806, -5.529], [0.007, 0.005, -5.514], [-1.617, 2.796, -5.535], [-0.006, 1.868, -4.908], [-4.862, -0.928, -4.919], [-6.472, 1.874, -4.92], [-1.619, 4.671, -4.925], [-3.229, 1.87, -4.908], [0.0, 1.87, -2.929], [-4.858, -0.935, -2.929], [-6.478, 1.87, -2.929], [-1.619, 4.675, -2.929], [-3.239, 1.87, -2.929], [-6.478, 0.0, -2.296], [-3.239, 0.0, -2.296], [-4.858, 2.805, -2.296], [0.0, 0.0, -2.296], [-1.619, 2.805, -2.296], [-6.478, 0.0, -0.316], [-3.239, 0.0, -0.316], [-4.858, 2.805, -0.316], [0.0, 0.0, -0.316], [-1.619, 2.805, -0.316], [0.0, 1.87, 0.316], [-4.858, -0.935, 0.316], [-6.478, 1.87, 0.316], [-1.619, 4.675, 0.316], [-3.239, 1.87, 0.316], [0.0, 1.87, 2.296], [-4.858, -0.935, 2.296], [-6.478, 1.87, 2.296], [-1.619, 4.675, 2.296], [-3.239, 1.87, 2.296], [-6.478, 0.0, 2.929], [-3.239, 0.0, 2.929], [-4.858, 2.805, 2.929], [0.0, 0.0, 2.929], [-1.619, 2.805, 2.929], [-6.442, -0.039, 4.922], [-3.262, -0.019, 4.912], [-4.874, 2.826, 4.944], [0.018, -0.058, 4.909], [-1.609, 2.746, 4.907], [0.024, 1.817, 5.483], [-4.834, -0.946, 5.724], [-6.468, 1.825, 5.549], [-1.627, 4.634, 5.459], [-3.256, 1.862, 5.499], [-0.063, -0.123, 8.099], [-6.223, -0.274, 7.835], [-4.902, 2.858, 8.012], [-3.292, 1.876, 7.52], [-1.7, 4.594, 7.422], [-6.474, 1.708, 7.586], [-8.014, -1.05, 7.479], [-3.43, -0.105, 7.842], [-1.562, 2.695, 8.043], [-5.692, -1.624, 9.465], [-6.836, 2.784, 10.897], [-7.981, -0.418, 11.381], [-3.31, -0.13, 9.832], [-1.254, 2.828, 9.992], [-0.507, -0.218, 10.026], [-5.964, 0.835, 10.976], [-4.858, -0.565, 10.748], [-3.501, 3.676, 11.384], [-1.89, 4.366, 10.539], [-6.318, 3.981, 12.936], [-6.144, 0.98, 12.955], [-3.711, 3.93, 13.153], [-3.484, 1.039, 13.1], [-0.849, 1.016, 13.24], [-0.881, 3.983, 13.08], [-4.965, 2.452, 14.669], [-2.28, 5.231, 14.858], [-2.268, 2.529, 14.788], [-7.587, -0.232, 14.841], [-4.964, -0.277, 14.82], [-7.577, 2.434, 14.861], [-3.55, 3.816, 16.627], [-0.88, 1.142, 16.647], [-6.339, 1.084, 16.655], [-3.604, 1.138, 16.619], [-0.884, 3.842, 16.636], [-6.268, 3.883, 16.616], [-2.246, 5.292, 18.441], [-7.631, -0.334, 18.483], [-4.937, 2.489, 18.486], [-4.934, -0.331, 18.468], [-2.241, 2.489, 18.484], [-7.641, 2.488, 18.454], [-3.6, 3.916, 20.292], [-0.899, 1.0, 20.311], [-6.27, 1.144, 20.292], [-3.587, 1.059, 20.291], [-0.887, 3.922, 20.304], [-6.29, 3.85, 20.318], [-2.255, 5.281, 22.152], [-7.643, -0.324, 22.121], [-4.922, 2.463, 22.154], [-4.92, -0.312, 22.127], [-2.26, 2.459, 22.13], [-7.64, 2.48, 22.175], [-3.594, 3.921, 23.954], [-0.877, 1.169, 23.938], [-6.29, 0.976, 23.945], [-3.588, 1.05, 24.053], [-0.952, 3.821, 23.949], [-6.233, 3.943, 23.944]]}}, {"contact_face": "(111)", "contact_strains_percent": [5.1, 5.1], "area_angstrom2": 27.3, "formula": "O27Rh17V8Zn27", "electron_barrier_eV": -1.18, "hole_barrier_eV": 3.68, "interface_energy_J_per_m2": 1.22, "rough_electron_barrier_at_the_opposite_face_eV": 1.71, "k_mesh": [6, 6, 1], "largest_force_eV_per_angstrom": 0.115, "relaxation_settled": true, "thickest_mixed_layer_angstrom": 2.4, "contact_atoms": 25, "contact_atoms_over_3.6_angstrom_from_the_semiconductors": 13, "structure_from_the_learned_potential": {"lattice_angstrom": [[0.0, 5.61, 0.0], [-4.858, -2.805, 0.0], [-2.995, -2.699, 37.544]], "species": ["V", "Rh", "Rh", "Rh", "V", "Rh", "Rh", "Rh", "Zn", "Zn", "Zn", "O", "O", "O", "V", "O", "O", "O", "Zn", "Zn", "Zn", "O", "O", "O", "Zn", "Zn", "Zn", "O", "O", "O", "Zn", "Zn", "Zn", "O", "O", "O", "Zn", "Zn", "Zn", "O", "O", "O", "Zn", "Zn", "Zn", "O", "O", "O", "Zn", "Zn", "Zn", "Zn", "O", "O", "Zn", "Zn", "O", "O", "O", "Zn", "O", "V", "Zn", "Rh", "Zn", "Rh", "V", "Rh", "V", "Rh", "Rh", "Rh", "V", "Rh", "Rh", "Rh", "V", "Rh", "Rh"], "cartesian_positions_angstrom": [[-2.937, -0.996, -15.928], [-0.82, 3.15, -15.962], [-0.717, 0.485, -15.957], [-3.273, 1.816, -15.904], [-4.012, 3.015, -14.018], [-3.981, 0.004, -13.946], [-1.672, 1.776, -13.813], [-1.399, 4.578, -13.67], [-3.057, -0.989, -11.768], [-0.702, 3.181, -11.754], [-0.797, 0.422, -11.721], [-3.933, 3.174, -10.704], [-3.915, 0.416, -10.577], [-1.549, 1.816, -10.49], [-3.167, 1.821, -9.949], [-3.244, 1.876, -8.207], [-1.622, 4.678, -8.228], [-4.857, -0.933, -7.926], [-0.162, 0.056, -7.518], [-1.486, 2.925, -7.505], [-3.204, -0.172, -7.502], [-3.221, 0.012, -5.522], [-0.0, -0.019, -5.53], [-1.64, 2.817, -5.524], [-0.001, 1.868, -4.944], [-1.618, 4.676, -4.894], [-3.241, 1.871, -4.914], [0.0, 1.87, -2.929], [-1.619, 4.675, -2.929], [-3.239, 1.87, -2.929], [-3.239, 0.0, -2.296], [0.0, 0.0, -2.296], [-1.619, 2.805, -2.296], [-3.239, 0.0, -0.316], [0.0, 0.0, -0.316], [-1.619, 2.805, -0.316], [0.0, 1.87, 0.316], [-1.619, 4.675, 0.316], [-3.239, 1.87, 0.316], [0.0, 1.87, 2.296], [-1.619, 4.675, 2.296], [-3.239, 1.87, 2.296], [-3.239, 0.0, 2.929], [0.0, 0.0, 2.929], [-1.619, 2.805, 2.929], [-3.24, -0.006, 4.929], [-0.006, 0.0, 4.93], [-1.617, 2.804, 4.938], [0.003, 1.866, 5.515], [-1.621, 4.676, 5.511], [-3.246, 1.865, 5.494], [-3.238, -0.003, 8.097], [-3.257, 1.86, 7.498], [-1.62, -0.93, 7.538], [-0.006, -0.001, 8.101], [-1.632, 2.799, 8.038], [-4.854, -0.938, 7.54], [-4.725, 2.761, 10.127], [-1.775, 2.713, 10.046], [-4.884, -0.832, 11.106], [-3.211, 0.145, 10.133], [-3.252, 1.89, 10.704], [-1.669, 4.615, 11.16], [-3.062, 2.013, 12.905], [-0.744, 0.555, 13.135], [-5.488, 0.627, 13.18], [-3.291, -0.684, 13.396], [-4.807, -1.018, 15.281], [-4.591, 1.816, 15.233], [-2.383, 3.242, 15.23], [-2.354, 0.472, 15.201], [-1.487, -0.933, 17.333], [-1.645, 2.003, 17.458], [-3.935, 0.5, 17.367], [-3.9, -2.313, 17.412], [-3.094, 1.88, 19.488], [-3.029, -0.912, 19.437], [-0.735, 0.461, 19.48], [-0.714, 3.297, 19.486]]}, "structure_relaxed_in_r2scan": {"lattice_angstrom": [[0.0, 5.61, 0.0], [-4.858, -2.805, 0.0], [-3.044, -2.639, 37.568]], "species": ["V", "Rh", "Rh", "Rh", "V", "Rh", "Rh", "Rh", "Zn", "Zn", "Zn", "O", "O", "O", "V", "O", "O", "O", "Zn", "Zn", "Zn", "O", "O", "O", "Zn", "Zn", "Zn", "O", "O", "O", "Zn", "Zn", "Zn", "O", "O", "O", "Zn", "Zn", "Zn", "O", "O", "O", "Zn", "Zn", "Zn", "O", "O", "O", "Zn", "Zn", "Zn", "Zn", "O", "O", "Zn", "Zn", "O", "O", "O", "Zn", "O", "V", "Zn", "Rh", "Zn", "Rh", "V", "Rh", "V", "Rh", "Rh", "Rh", "V", "Rh", "Rh", "Rh", "V", "Rh", "Rh"], "cartesian_positions_angstrom": [[-2.959, -1.005, -15.919], [-0.81, 3.162, -15.96], [-0.67, 0.461, -15.999], [-3.224, 1.824, -15.929], [-3.981, 3.094, -14.079], [-3.98, 0.109, -13.944], [-1.586, 1.736, -13.863], [-1.466, 4.521, -13.713], [-3.073, -0.961, -11.784], [-0.717, 3.15, -11.786], [-0.813, 0.388, -11.777], [-3.942, 3.154, -10.769], [-3.946, 0.422, -10.585], [-1.578, 1.79, -10.533], [-3.185, 1.821, -9.976], [-3.247, 1.886, -8.225], [-1.624, 4.68, -8.208], [-4.858, -0.933, -7.929], [-0.15, 0.054, -7.516], [-1.498, 2.914, -7.511], [-3.21, -0.155, -7.506], [-3.222, 0.015, -5.519], [0.001, -0.018, -5.524], [-1.639, 2.815, -5.522], [-0.001, 1.871, -4.949], [-1.619, 4.677, -4.902], [-3.24, 1.874, -4.915], [0.0, 1.87, -2.929], [-1.619, 4.675, -2.929], [-3.239, 1.87, -2.929], [-3.239, 0.0, -2.296], [0.0, 0.0, -2.296], [-1.619, 2.805, -2.296], [-3.239, 0.0, -0.316], [0.0, 0.0, -0.316], [-1.619, 2.805, -0.316], [0.0, 1.87, 0.316], [-1.619, 4.675, 0.316], [-3.239, 1.87, 0.316], [0.0, 1.87, 2.296], [-1.619, 4.675, 2.296], [-3.239, 1.87, 2.296], [-3.239, 0.0, 2.929], [0.0, 0.0, 2.929], [-1.619, 2.805, 2.929], [-3.238, -0.008, 4.921], [-0.005, 0.003, 4.922], [-1.615, 2.805, 4.933], [0.006, 1.867, 5.527], [-1.618, 4.678, 5.524], [-3.245, 1.864, 5.502], [-3.23, -0.002, 8.139], [-3.256, 1.856, 7.491], [-1.615, -0.929, 7.533], [0.001, 0.0, 8.134], [-1.628, 2.797, 8.053], [-4.845, -0.938, 7.538], [-4.727, 2.779, 10.138], [-1.763, 2.709, 10.04], [-4.892, -0.84, 11.103], [-3.188, 0.118, 10.154], [-3.244, 1.884, 10.709], [-1.645, 4.57, 11.171], [-3.007, 2.012, 12.853], [-0.73, 0.516, 13.121], [-5.458, 0.58, 13.18], [-3.279, -0.704, 13.447], [-4.817, -1.045, 15.263], [-4.594, 1.889, 15.233], [-2.4, 3.239, 15.216], [-2.339, 0.503, 15.194], [-1.531, -0.888, 17.346], [-1.646, 2.012, 17.491], [-3.94, 0.549, 17.337], [-3.918, -2.262, 17.443], [-3.107, 1.904, 19.483], [-3.074, -0.854, 19.428], [-0.773, 0.478, 19.492], [-0.719, 3.315, 19.465]]}}], "notes_on_the_results": {"notes": ["in cell 1 one or more of the contact's atoms have at least four O neighbours, as in their oxide, which the mixed layer's thickness can miss; the barrier is that of this reacted interface", "at electron barriers under 0.37 eV the Fermi level is inside r²SCAN's own conduction band, whose electrons may hold the barrier up", "in all of its cells the two crystals have mixed, so the interface isn't abrupt: the barrier there is that of the mixed layer found, and not of the contact's own crystal and face, and the interface energy includes the heat of that reaction, as far as this thin cell and short search let it go", "the search could add or remove atoms at the chemical potentials given, as if from a reservoir, and the interface energy includes what that gained; had the two crystals been their only source, with pure elements left over, the same cells would give 1.96 J/m², or less if those elements reacted in turn"]}, "run_times": ["structure search with the learned potential PET-MAD, 2 runs (79 to 142 atoms): 443 to 665 s each on 16 vCPUs (AMD EPYC).", "r²SCAN relaxation in our DFT code, 2 runs (79 to 142 atoms): 149 to 448 s each on 16 vCPUs (AMD EPYC).", "r²SCAN single point in our DFT code (142 atoms): 815 s on 16 vCPUs (AMD EPYC).", "r²SCAN single point in our DFT code (79 atoms): 82 s on 16 vCPUs (AMD EPYC)."]}